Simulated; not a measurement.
{"formula": "Ba3Ru(CN)3", "space_group": "P6_3/m", "property": "band gap", "method": {"name": "HSE06, without phonons or spin–orbit coupling", "program": "dft", "known_error": "In our tests HSE06 closed several narrow gaps, of up to 0.3 eV, and an optical one of 0.75 eV. A zero can also be false where the real crystal has a lower symmetry."}, "notes": ["The calculation keeps the crystal's symmetry, so it could miss a gap that needs orbitals or charges to order, or atoms to pair."], "values": {"band_gap_eV": 0.0}, "structure": {"cell": {"a": 9.286, "c": 5.777}, "sites": [["Ba", "6h", 0.3827, 0.0745, 0.25], ["Ru", "2c", "1/3", "2/3", 0.25], ["C", "6h", 0.1455, 0.697, 0.25], ["N", "6h", 0.0234, 0.716, 0.25]], "relaxed_in": "r²SCAN", "starting_structure": "a guess, made by putting other elements into another crystal's structure, and relaxing or resizing it with learned potentials"}, "ground_state": {"method": "r²SCAN", "program": "dft", "energy_above_hull_meV_per_atom": 0, "band_gap_eV": 0.0, "magnetic_order": "none"}, "notes_on_the_results": {"notes": ["The valence and conduction bands overlap, by at least 0.69 eV."]}, "run_times": {"this_property": ["HSE06 single point with band energies (20 atoms, 45 k-points, bands at 8 k-points): 34 s on 16 vCPUs (AMD EPYC).", "HSE06 single point (20 atoms, 45 k-points): 24 s on 16 vCPUs (AMD EPYC).", "Together these used 15 vCPU-minutes."]}}